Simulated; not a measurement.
{"formula": "CrVO2Cl2", "space_group": "Pmm2", "property": "magnetic ground state among collinear orders", "method": {"name": "r²SCAN+U+rVV10 (U = 1 eV on Cr and 1 eV on V)", "program": "dft", "known_error": "On oxides and halides with a U in our tests, it told rightly whether a magnet has a net moment or is an antiferromagnet in 158 of 184, missed measured ordered moments by 0.3 μB on average, and gave an order to 10 of 11 that really have none. Its competing phases and elements may have used any of our builds. Put on one zero, their energies agreed within 0.13 meV per atom in nine of ten, but about one magnetic run in fifty ended in another state."}, "notes": ["The moments are spins alone, and a site's is that within a sphere whose radius is about 0.4 of its atom's shortest bond.", "In our tests on oxides, the gap in r²SCAN with a U missed measured ones by 0.5 eV on average, and was about as often too wide as too narrow."], "caution": "Some of these results are doubtful; see the notes after them.", "structure": {"cell": {"a": 3.241, "b": 3.821, "c": 7.796}, "sites": [["Cr", "1a", 0, 0, 0], ["V", "1d", 0.5, 0.5, 0.2243], ["O", "1b", 0, 0.5, 0.0573], ["O", "1c", 0.5, 0, 0.1591], ["Cl", "1b", 0, 0.5, 0.4451], ["Cl", "1c", 0.5, 0, 0.7851]], "relaxed_in": "r²SCAN+U+rVV10 (U = 1 eV on Cr and 1 eV on V)", "starting_structure": "a calculated one from the Open Quantum Materials Database"}, "values": {"magnetic_order": "ferrimagnetic", "kind_of_order_is_decided_in_this_method": true, "net_moment_μB_per_formula_unit": 3.0, "magnetisation_T": 0.36, "site_moments_μB": {"Cr": 2.44, "V": [1.52, -1.52]}, "list_of_orders": [{"order": "the ground state's order (spins opposed in half of the Cr–V pairs at 3.06 Å, none of the Cr–Cr pairs at 3.25 Å, all of the V–V pairs at 3.25 Å, none of the Cr–Cr pairs at 3.82 Å, all of the V–V pairs at 3.82 Å and half of the Cr–V pairs at 6.54 Å)", "energy_meV_per_magnetic_atom": -2.3}, {"order": "parallel spins", "energy_meV_per_magnetic_atom": 0}, {"order": "spins opposed in none of the Cr–V pairs at 3.06 Å, none of the Cr–Cr pairs at 3.25 Å, none of the V–V pairs at 3.25 Å, none of the Cr–Cr pairs at 3.82 Å, none of the V–V pairs at 3.82 Å and all of the Cr–V pairs at 6.54 Å", "energy_meV_per_magnetic_atom": 0.2}, {"order": "spins opposed in half of the Cr–V pairs at 3.06 Å, all of the Cr–Cr pairs at 3.25 Å, all of the V–V pairs at 3.25 Å, all of the Cr–Cr pairs at 3.82 Å, all of the V–V pairs at 3.82 Å and half of the Cr–V pairs at 6.54 Å", "energy_meV_per_magnetic_atom": 11.1}, {"order": "Cr opposed to V (spins opposed in all of the Cr–V pairs at 3.06 Å, none of the Cr–Cr pairs at 3.25 Å, none of the V–V pairs at 3.25 Å, none of the Cr–Cr pairs at 3.82 Å, none of the V–V pairs at 3.82 Å and all of the Cr–V pairs at 6.54 Å)", "energy_meV_per_magnetic_atom": 16.3}]}, "ground_state": {"method": "r²SCAN+U+rVV10", "program": "dft", "energy_above_hull_meV_per_atom": 20}, "notes_on_the_results": {"notes": ["By their coarse meshes of k-points, the list's energies can be several meV off.", "Spins are opposed in half of the Cr–V pairs at 3.06 Å and in none of the Cr–Cr pairs at 3.24 Å. The pairs that O bridges at over 140° are Cr–O–Cr at 3.82 Å (154°), all parallel; and V–O–V at 3.82 Å (150°), all opposed.", "This is the lowest state found from 11 collinear starts. The list's distances and energies, per Cr or V atom, are from rougher runs with fewer k-points, on the structure relaxed from parallel spins. With the two compared states relaxed and with the full k-points, this state lies 3.5 meV per Cr or V atom below parallel spins. The list leaves out further states, from +1.9 up.", "The electrons with a U may settle in several states, and this is the lowest that a search found in this cell."]}}